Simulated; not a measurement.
{"formula": "Cs2HgMoCl6", "space_group": "R-3m", "property": "electric field gradients and quadrupole couplings", "method": {"name": "r²SCAN+U+rVV10 (U = 2.7 eV on Mo)", "program": "dft", "known_error": "These runs use the DFT code's usual PAW data, as the ground state did."}, "notes": ["The gradients are for atoms at rest. Vzz is the tensor's principal value of largest size. A coupling is the size of eQVzz/h, for the isotope's tabulated quadrupole moment Q (Stone, IAEA, INDC(NDS)-0833, 2021). A site's number counts its element's sites in the structure's order.", "Spin–orbit coupling is left out, which can move the gradients at and beside Hg. In our tests it moved some heavy elements' by next to nothing, and Bi's in Bi₂Se₃ by over half.", "We haven't compared a gradient at Hg with measurement, so the known error doesn't cover it.", "The remaining notes are on the crystal's structure and ground state.", "r²SCAN+U+rVV10 can choose the wrong magnetic order, or give one to a crystal that really has none."], "caution": "The crystal's structure or ground state is in some doubt; see the notes after the results.", "structure": {"cell": {"a": 7.355, "c": 39.438}, "sites": [["Cs", "6c", 0, 0, 0.1244], ["Cs", "6c", 0, 0, 0.2952], ["Hg", "6c", 0, 0, 0.4132], ["Mo", "3a", 0, 0, 0], ["Mo", "3b", 0, 0, 0.5], ["Cl", "18h", 0.1574, 0.8426, 0.0368], ["Cl", "18h", 0.1625, 0.8375, 0.4649]], "relaxed_in": "r²SCAN+U+rVV10 (U = 2.7 eV on Mo)", "starting_structure": "a calculated one from the Alexandria database"}, "values": {"sites": {"Cs1": {"Vzz_1e21_V_per_m2": 2.09, "asymmetry": 0.0, "isotope": "133Cs", "quadrupole_coupling_size_MHz": 0.173, "highest_NQR_line_MHz": 0.037}, "Cs2": {"Vzz_1e21_V_per_m2": 3.92, "asymmetry": 0.0, "isotope": "133Cs", "quadrupole_coupling_size_MHz": 0.325, "highest_NQR_line_MHz": 0.07}, "Hg": {"Vzz_1e21_V_per_m2": -5.5, "asymmetry": 0.0, "Vzz_axis": "along c", "isotope": "201Hg", "quadrupole_coupling_size_MHz": 51.5, "highest_NQR_line_MHz": 25.7}, "Mo1": {"Vzz_1e21_V_per_m2": -0.35, "asymmetry": 0.0, "isotope": "95Mo", "quadrupole_coupling_size_MHz": 0.186, "highest_NQR_line_MHz": 0.056}, "Mo2": {"Vzz_1e21_V_per_m2": 1.16, "asymmetry": 0.0, "isotope": "95Mo", "quadrupole_coupling_size_MHz": 0.616, "highest_NQR_line_MHz": 0.185}, "Cl1": {"Vzz_1e21_V_per_m2": 13.4, "asymmetry": 0.02, "isotope": "35Cl", "quadrupole_coupling_size_MHz": 26.4, "highest_NQR_line_MHz": 13.2}, "Cl2": {"Vzz_1e21_V_per_m2": 8.7, "asymmetry": 0.71, "isotope": "35Cl", "quadrupole_coupling_size_MHz": 17.2, "highest_NQR_line_MHz": 9.29}}}, "ground_state": {"method": "r²SCAN+U+rVV10", "program": "dft", "energy_above_hull_meV_per_atom": 105, "magnetic_order": "antiferromagnetic", "kind_of_order_is_decided_in_this_method": false}, "notes_on_the_results": {"notes": ["The gradients are those of the magnetic state, whose order, uneven filling of the orbitals or slight distortion can give a site a gradient or an asymmetry that the structure's symmetry forbids. Where it makes a site's atoms differ, the largest is given. Vzz runs from −5.50 to −4.90 at Hg and from +3.67 to +3.92 at Cs2. An NQR line leaves out the hyperfine field of that order, which would split it.", "The remaining notes are on the crystal's structure and ground state.", "The crystal's relaxation moved far from the starting structure.", "The crystal's strongest bonds, judged by their lengths, formed layers before its relaxation, and now form a three-dimensional network.", "In its magnetic order, a distortion shifts atoms by up to 0.03 Å, which is averaged out in the structure that is given.", "The electrons with a U may settle in several states, and this is the lowest that a search found in this cell.", "The ground state's band edges weren't searched for again with spin–orbit coupling, so its gap with that may be too wide.", "The gap in r²SCAN+U+rVV10 may be too narrow, but a U on Mo or W can also open a gap in a crystal that is really a metal."]}, "run_times": {"this_property": ["r²SCAN+U+rVV10 single point with electric field gradients (40 atoms, 100 k-points, spin-polarised): 64 s on 16 vCPUs (Intel Xeon)."]}}